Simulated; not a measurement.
{"formula": "LiMo2O5(AsO4)", "space_group": "Pmmn", "property": "orbital make-up of the electronic states", "method": {"name": "r²SCAN, with Löwdin's projections of the states", "program": "our DFT code", "known_error": "In our tests on 61 crystals, our DFT code and VASP agreed within 0.05 eV on a centre and 1 point on a share nine times in ten, but another choice of orbitals often changes a share by 10 to 60% of itself, and typically moves a centre by 0.1 eV, or by 0.3 for an early metal's d and 0.7 for a metal's p."}, "notes": ["Our DFT code projects the states on free atoms' orbitals, made orthogonal by Löwdin's method, and our own script averages over energy, so counts and shares are approximate.", "A shell's centre is the mean energy of the middle 80% of its filled states, over all its element's atoms, and its marks are the means around their 10% and 90% points. Its count includes its share of the bonds, so a formally empty shell has one too.", "What a shell has below the lowest energy that is counted, as in the 2s bands of N, O and F, is left out, so its count can be short.", "Energies are from the valence-band top, and states are counted down to −12 eV, or −17 for As 4s. A shell may have gaps between its marks, so its centre is a mean and needn't be a level. Weight in a distant band can pull a mark far out, and the centre too.", "The shares of the highest filled and the lowest empty state are means over any states that are degenerate with them. Those within 0.3 eV can differ, since a flatter band nearby can outweigh that state.", "The rest of the states lies in shells that aren't named, such as most elements' outer s, or in no orbital, as between the atoms. Most metals' empty p shells aren't projected on, so their neighbours' counts and shares take in part of that weight.", "The remaining notes are on the crystal's structure and ground state.", "In a wide-gap oxide of Ti, V, Nb, Ta, Mo or W, the gap in r²SCAN is typically 0 to 15% below the measured edge of absorption, by our tests."], "values": {"filled_shells": {"Mo 4d": {"electrons_per_atom": 3.4, "centre_eV": -3.85, "lower_mark_eV": -5.6, "upper_mark_eV": -2.4}, "As 4s": {"electrons_per_atom": 0.5, "centre_eV": -8.96, "lower_mark_eV": -9.1, "upper_mark_eV": -6.8}, "As 4p": {"electrons_per_atom": 1.1, "centre_eV": -4.94, "lower_mark_eV": -6.1, "upper_mark_eV": -2.2}, "O 2p": {"electrons_per_atom": 4.8, "centre_eV": -2.32, "lower_mark_eV": -5.2, "upper_mark_eV": -0.5}}, "shares_within_0.3_eV_of_the_valence_band_top_percent": {"O 2p": 99, "the rest": 1}, "shares_within_0.3_eV_of_the_conduction_band_bottom_percent": {"Mo 4d": 57, "O 2p": 29, "As 4s": 5, "As 4p": 1, "the rest": 8}, "shares_of_the_highest_filled_state_percent": {"O 2p": 99, "the rest": 1}, "shares_of_the_lowest_empty_state_percent": {"Mo 4d": 57, "O 2p": 27, "As 4s": 6, "the rest": 10}}, "structure": {"origin_choice": 2, "cell": {"a": 5.462, "b": 7.585, "c": 8.892}, "sites": [["Li", "2a", 0.25, 0.25, 0.1082], ["Mo", "4e", 0.25, 0.0398, 0.7617], ["As", "2b", 0.25, 0.75, 0.4566], ["O", "2a", 0.25, 0.25, 0.883], ["O", "4e", 0.25, 0.562, 0.5592], ["O", "4f", 0.007, 0.25, 0.6459], ["O", "8g", 0.0055, 0.5683, 0.8348]], "relaxed_in": "r²SCAN", "starting_structure": "a measured one from the Crystallography Open Database"}, "ground_state": {"method": "r²SCAN", "program": "our DFT code", "energy_above_hull_meV_per_atom": 19, "magnetic_order": "none"}, "run_times": {"this_property": ["Our DFT code, r²SCAN single point with density of states (26 atoms, 60 k-points, 560-point k-mesh for the density of states): 43 s on 16 vCPUs (AMD EPYC)."]}}